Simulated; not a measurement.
{"formula": "Sr6ZnIr2O12", "space_group": "C2/m", "property": "a calculation that gave no result", "of": {"calculation": "the electrons' response", "settings": {"functional": "hse06"}}, "method": {"name": "the electrons' response in HSE06, for the crystal as relaxed in r²SCAN", "program": "dft"}, "notes": ["The remaining notes are on the crystal's structure and ground state.", "The magnetic orders were compared without spin–orbit coupling, which is strong on Ir, and can change which is lowest.", "r²SCAN can choose the wrong magnetic order, or give one to a crystal that really has none."], "caution": "The crystal's structure or ground state is in some doubt; see the notes after the results.", "structure": {"cell": {"a": 16.703, "b": 5.559, "c": 6.887, "beta": 113.81}, "sites": [["Sr", "4i", 0.1111, 0, 0.7076], ["Sr", "4i", 0.207, 0, 0.293], ["Sr", "4i", 0.452, 0, 0.7134], ["Zn", "2a", 0, 0, 0], ["Ir", "4i", 0.3319, 0, 0.0006], ["O", "4e", 0.25, 0.25, 0], ["O", "4i", 0.0551, 0, 0.3285], ["O", "4i", 0.2801, 0, 0.6794], ["O", "4i", 0.387, 0, 0.3202], ["O", "8j", 0.0873, 0.2597, 0.001]], "relaxed_in": "r²SCAN", "starting_structure": "a guess, made by putting other elements into another crystal's structure, and relaxing or resizing it with learned potentials"}, "ground_state": {"method": "r²SCAN", "program": "dft", "energy_above_hull_meV_per_atom": 4, "magnetic_order": "antiferromagnetic"}, "notes_on_the_results": {"notes": ["The electrons, or their response, did not reach self-consistency.", "The remaining notes are on the crystal's structure and ground state.", "In its magnetic order, a distortion strains the crystal by up to 0.3% and shifts atoms by up to 0.04 Å, which is averaged out in the structure that is given.", "The ground state's band edges weren't searched for again with spin–orbit coupling, so its gap with that may be too wide.", "Without a U, the gap in r²SCAN of a compound with moments on an open d shell can be several times too narrow.", "By the formula's charges, its Ir has four 5d electrons, and in an octahedron spin–orbit coupling usually leaves such an ion with no moment (J = 0). So the real crystal may well have no moments on Ir, and no order of them. In our tests K₂OsBr₆ and Ba₂YIrO₆ kept their moments even with the coupling, though both are really non-magnetic (Warzanowski et al., doi:10.1103/PhysRevB.108.125120, 2023; and Hammerath et al., arXiv:1707.06027, 2017)."]}, "run_times": {"this_calculation": ["HSE06 single point (84 atoms, 8 k-points, spin-polarised): 7.6 min on 16 vCPUs (AMD EPYC).", "HSE06 DFPT permittivity and Born charges with their ground state, stopped by an error, 2 runs (84 atoms, 8 k-points, spin-polarised): 70 min to 1.9 h each on 32 vCPUs.", "Together these used 101 vCPU-hours."]}}